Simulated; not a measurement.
{"formula": "Ca4ZnO5", "space_group": "I4", "property": "pair of antisites", "of": {"defect": "Ca and Zn on each other's sites", "charge": 0}, "method": {"name": "r²SCAN supercell, relaxed in a fixed cell", "program": "dft", "known_error": "It wasn't checked against measurement; in our tests larger cells changed it by up to 0.52 eV, and may change it by more where the two atoms aren't neighbours or leave their sites."}, "notes": ["Two nearby atoms of unlike elements, from among Ca and Zn, were exchanged in a supercell of 80 atoms that repeats every 10.4 Å, and all atoms were relaxed in the fixed cell.", "Only the neutral defect was calculated, though in a crystal with a gap a charged one may cost less.", "The remaining notes are on the crystal's structure and ground state.", "The gap in r²SCAN is typically 20 to 30% too narrow, by our tests."], "caution": "Some of these results are doubtful; see the notes after them.", "values": {"energy_to_exchange_two_nearby_atoms_eV": -0.01}, "structure": {"cell": {"a": 7.385, "c": 4.776}, "sites": [["Ca", "8c", 0.1011, 0.2965, 0], ["Zn", "2a", 0, 0, 0.4659], ["O", "2a", 0, 0, 0.0358], ["O", "8c", 0.0942, 0.2891, 0.5036]], "relaxed_in": "r²SCAN", "starting_structure": "a calculated one from the Alexandria database"}, "ground_state": {"method": "r²SCAN", "program": "dft", "energy_above_hull_meV_per_atom": 61, "magnetic_order": "none"}, "notes_on_the_results": {"notes": ["The cheapest pair is Ca–Zn (3.21 Å), whose exchange takes −0.01 eV. Since that is below zero, the crystal is lower with some atoms exchanged than in this order.", "The mean distance to the atoms that were nearest to each site goes from 2.37 to 2.33 Å with Zn on Ca's site (6 O, which end at 2.06 to 2.92 Å) and from 2.21 to 2.35 Å with Ca on Zn's site (5 O). Those atoms are each site's nearest before the swap, and needn't be so afterwards. The only distance that shortens by 0.4 Å or more, to under 3.6 Å, is O–Zn, from 2.72 to 2.31 Å.", "The crystal's gap in r²SCAN is 3.88 eV, and the swap leaves no level deep in it, and no free electrons or holes.", "A learned potential (PET-OMat) gave DFT its first guesses, and found no other low minimum by pushing the atoms around this pair, leaving aside any in which it goes back. Also relaxed: Ca–Zn (3.44 Å), 0.01 eV higher; Ca–Zn (3.31 Å), 0.03 eV higher."]}, "run_times": {"this_property": ["The learned potential PET-OMat, relaxations of a supercell with an antisite pair (80 atoms, 3 defect positions): 35 s on 16 vCPUs (AMD EPYC).", "r²SCAN relaxation in a fixed cell, 4 runs (80 atoms, 9 k-points, 4 steps): 24 to 45 s each on 16 vCPUs (AMD EPYC), summing to 2.4 min.", "r²SCAN single point, 9 runs (80 atoms): from 34 s (16 k-points) to 56 s (9 k-points, spin-polarised) on 16 vCPUs (AMD EPYC), summing to 6.7 min.", "r²SCAN single point, 2 runs (10 atoms): 8 s (72 k-points) and 15 s (128 k-points) on 4 vCPUs (AMD EPYC).", "Together these used 2.6 vCPU-hours.", "Its runs, timed or not, include those on the perfect crystal."]}}